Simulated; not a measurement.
{"fragment": "CO", "formula": "CO", "face": "tetragonal MoSi₂(110)", "about": "Part of a network of reactions for the thermal atomic layer deposition of MoSi2 on itself. The slab was cut from the crystal at rev-vdW-DF2's lattice (a = 3.215, c = 7.867 Å), and is 6.8 Å thick, with its lowest 50% of atoms held and Mo and Si outermost. In rev-vdW-DF2 its surface energy is 8% above that of the lowest face that was tried, (112), at chemical potentials midway between those of the film's equilibria with its two neighbouring solids. In rev-vdW-DF2's tests of this slab with Cl, CO and an adatom, a finer k-mesh than the energies' moved an energy of adsorption by up to 0.005 eV (0.2%), a wider cell (where the site was the same) by 0.007 eV (0.3%), and more held layers by 0.04 eV (2.1%), where the percentages are of those energies' mean size. The film is taken to be this form of the crystal, though it may grow in another, or be amorphous.", "method": "Plane-wave PAW DFT. rev-vdW-DF2 made the structures and vibrations, from starts that learned potentials proposed, and r²SCAN+rVV10, optB88-vdW and RPBE are single points on those structures. optB88-vdW is close kin to rev-vdW-DF2, so their agreement shows little, and RPBE has no dispersion, so it binds large fragments too weakly. A star marks what is adsorbed. Each fragment is alone in its cell on a clean face, where a film that grows is crowded and rough. Energies are electronic, with no zero-point energy unless they say so. The slab is Mo28Si56, with its lowest 42 atoms held, in a cell of 1.25 nm² by 22.5 Å, with a dipole correction. Its k-mesh is 2×2 shifted for structures and 3×3 for energies, which are extrapolated from a Gaussian smearing of 0.2 eV. Each energy had a search for lower electronic states. rev-vdW-DF2's also tested for a magnet, and the other methods have spin only where it found one. Free molecules and solids were relaxed in rev-vdW-DF2 too, in cells and meshes of their own, and each method has one cutoff for them and the slab. Atoms count as bonded within 1.22 times the sum of their covalent radii plus 0.1 Å, and hollows of different stacking aren't told apart. Wavenumbers are with the slab held still, so by the reduced mass the stretch of a bond to one of its atoms is too low, by up to about half where that atom is much the lighter.", "search": "The learned potential PET-MAD relaxed 40 starts, which were made by docking it at random sites. It then tried 16 changes to the lowest. Another learned potential relaxed 48 more starts. DFT relaxed 3 of the proposed structures.", "known_errors": ["Against 9 binding energies of H, O and small molecules on Ru, Rh and Ir, derived from measurements, the mean absolute error was 0.33 eV (29% of the mean size) in rev-vdW-DF2, 0.49 (43%) in r²SCAN+rVV10, 0.33 (29%) in optB88-vdW and 0.29 (25%) in RPBE. In rev-vdW-DF2, all of them were too strong. RPBE's error is mostly that of NH₃ and two alkanes, which it binds too weakly or not at all. In rev-vdW-DF2, 7 differences between them of over 0.2 eV (0.61 on average) were 25% off, and 100% had the right sign. So rev-vdW-DF2 missed our pass mark (0.2 eV and 25%, with differences under 50% off and 85% right in sign). Trends between faces are barely tested. No measured case had a halogen, a precursor or a large ligand, or was on Mo or a compound.", "A random 75 early fragments were searched again, about three times as hard and from another seed. In rev-vdW-DF2 that found a state over 0.1 eV lower (3% of a mean formation energy) in 6 of them, by at most 0.8 eV. The larger ones among them had had about 50 to 65 starts on PET-MAD, where later ones have 112."], "adsorption_energy_eV": {"reaction": "CO(g) → CO*", "rev-vdW-DF2": -2.03, "r²SCAN+rVV10": -2.08, "optB88-vdW": -1.99, "RPBE": -1.62, "range": "0.46 eV, 24% of their mean size (0.09 eV without RPBE)", "signs": "agree"}, "formation_energy_eV": {"reaction": "CH4(g) + H2O(g) → CO* + 3 H2(g)", "rev-vdW-DF2": 0.72, "r²SCAN+rVV10": 0.99, "optB88-vdW": 0.64, "RPBE": 1.09, "range": "0.45 eV, 52% of their mean size (0.35 eV without RPBE)", "signs": "agree"}, "desorption": {"about": "Whole, by detailed balance with an ideal gas, assuming that every collision sticks with no barrier, on 15 sites a nm². It may react sooner. The adsorbate's atoms vibrate harmonically on a rigid slab, with imaginary modes and those under 50 cm⁻¹ raised to that, which understates the entropy of what is loosely bound.", "°C": [200, 300, 400], "rev-vdW-DF2_zero_point_change_on_adsorbing_eV": 0.07, "free_energy_of_adsorption_at_10_Pa_eV": {"rev-vdW-DF2": [-0.89, -0.66, -0.44], "r²SCAN+rVV10": [-0.95, -0.72, -0.49], "optB88-vdW": [-0.85, -0.62, -0.4], "RPBE": [-0.48, -0.26, -0.03]}, "log10_rate_constant_per_s": {"rev-vdW-DF2": [-5.3, -1.7, 0.8], "r²SCAN+rVV10": [-5.9, -2.2, 0.4], "optB88-vdW": [-4.9, -1.3, 1.1], "RPBE": [-1.0, 1.9, 3.8], "range": [4.9, 4.1, 3.4], "range_without_RPBE": [1.0, 0.9, 0.7]}}, "in_rev-vdW-DF2": {"bonded": "C to 1 Mo", "bonds_to_the_slab_Å": {"C1–Mo(s)": [2.02]}, "own_bonds_Å": {"C1–O2": 1.16}, "bader_charge_e": -0.36, "bader_charges_e": {"C1": 0.75, "O2": -1.12}, "work_function_eV": {"clean": 4.45, "with_it": 4.74}, "d_band_centre_of_the_bonded_atoms_when_clean_eV": -0.11, "largest_move_of_a_slab_atom_Å": 0.05, "wavenumbers_cm-1": "51 54 385 405 429 1932", "poses_and_their_eV_above_it_on_the_structures_mesh": [["C to 1 Mo", 0.0], ["C to 1 Mo and 2 Si; O to 1 Mo", 0.78]], "structure_Å": "C1 0.00 0.00 1.97; O2 0.00 0.00 3.13; Mo(s) 0.00 0.00 -0.05"}, "run_times": ["a search for a fragment's poses with the learned potential PET-MAD (86 atoms): 232 s on 16 vCPUs (Intel Xeon).", "relaxations with a learned potential, and not DFT (86 atoms): 4 s on one shared H100.", "rev-vdW-DF2 relaxation of a slab, 4 runs (84 to 86 atoms): 23 to 193 s each on 16 vCPUs (AMD EPYC, Intel Xeon).", "rev-vdW-DF2 single point on a slab, with a search for lower electronic states, 3 runs (84 to 86 atoms): 35 to 1,027 s each on 16 vCPUs (AMD EPYC, Intel Xeon).", "r²SCAN+rVV10 single point on a slab, with a search for lower electronic states, 2 runs (84 to 86 atoms): 146 to 251 s each on 16 vCPUs (Intel Xeon).", "optB88-vdW single point on a slab, with a search for lower electronic states, 2 runs (84 to 86 atoms): 42 to 63 s each on 16 vCPUs (AMD EPYC, Intel Xeon).", "RPBE single point on a slab, with a search for lower electronic states, 2 runs (84 to 86 atoms): 68 to 101 s each on 16 vCPUs (Intel Xeon).", "rev-vdW-DF2 force constants of an adsorbate by finite differences in the DFT code (86 atoms): 140 s on 16 vCPUs (AMD EPYC)."]}